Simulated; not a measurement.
{"formula": "C13H12O5", "space_group": "P2_1", "property": "effective masses", "method": {"name": "r²SCAN+rVV10 without spin–orbit coupling or phonons, as the bare bands' conductivity masses, averaged over each edge's carriers at 300 K", "program": "The DFT code and BoltzTraP2 26.3.1"}, "notes": ["A carrier's mass is the harmonic mean over directions.", "The distance to the next band is the least at one k-point, among the states within 0.1 eV of the edge.", "A density-of-states mass gives the effective density of states at 300 K, and can lie under the conductivity mass where a band isn't parabolic.", "Values are capped at 50 mₑ. A heavier mass is only rough, and the interpolation's noise can make it far too light.", "Coordinates of k are in the reciprocal axes of the conventional cell.", "The remaining notes are on the crystal's structure and ground state.", "In a crystal of molecules, the gap in r²SCAN+rVV10 was typically 35 to 45% narrower than by G₀W₀ in our tests."], "caution": "Some of these results are doubtful; see the notes after them.", "values": {"electron_mass_mₑ": 2.3, "electron_masses_by_direction_mₑ": {"along a": 1.1, "along b": 2.4, "normal to the ab plane": "over 50"}, "electron_density_of_states_mass_mₑ": 2.9, "effective_density_of_conduction_states_at_300_K_per_cm3": 1.2e+20, "conduction_bottom_at": "zone-boundary point k = (0.5, 0, 0)", "distance_to_the_next_conduction_band_eV": 0.71, "hole_mass_mₑ": 15, "hole_masses_by_direction_mₑ": {"along b": 8.4, "at 8° from the normal to the bc plane": 25, "at 8° from c": 29}, "hole_density_of_states_mass_mₑ": 9.0, "effective_density_of_valence_states_at_300_K_per_cm3": 6.7e+20, "valence_top_at": "zone-boundary point k = (0.5, 0, 0)", "distance_to_the_next_valence_band_eV": 0.0}, "structure": {"cell": {"a": 7.396, "b": 5.693, "c": 13.209, "beta": 102.39}, "sites": [["C", "2a", 0.0726, 0, 0.2876], ["C", "2a", 0.0932, 0.1867, 0.4668], ["C", "2a", 0.1133, 0.2313, 0.1295], ["C", "2a", 0.1389, 0.5217, 0.7467], ["C", "2a", 0.1484, 0.0269, 0.1889], ["C", "2a", 0.1507, 0.1961, 0.3656], ["C", "2a", 0.1706, 0.2491, 0.0363], ["C", "2a", 0.2432, 0.1698, 0.5434], ["C", "2a", 0.2458, 0.8439, 0.1554], ["C", "2a", 0.2655, 0.0645, 0.0022], ["C", "2a", 0.3049, 0.8636, 0.0626], ["C", "2a", 0.3898, 0.7855, 0.7787], ["C", "2a", 0.4059, 0.1647, 0.4973], ["H", "2a", 0.0495, 0.6969, 0.526], ["H", "2a", 0.0366, 0.3751, 0.1541], ["H", "2a", 0.1195, 0.3681, 0.329], ["H", "2a", 0.138, 0.4061, 0.9895], ["H", "2a", 0.237, 0.7654, 0.3685], ["H", "2a", 0.2498, 0.1641, 0.6258], ["H", "2a", 0.2736, 0.6853, 0.2013], ["H", "2a", 0.3059, 0.0794, 0.9284], ["H", "2a", 0.3807, 0.7198, 0.0374], ["H", "2a", 0.4049, 0.9752, 0.7778], ["H", "2a", 0.4355, 0.7151, 0.8566], ["H", "2a", 0.4658, 0.7014, 0.7267], ["O", "2a", 0.1069, 0.778, 0.3333], ["O", "2a", 0.1936, 0.7435, 0.7423], ["O", "2a", 0.2402, 0.3584, 0.7769], ["O", "2a", 0.3485, 0.1696, 0.3924], ["O", "2a", 0.4301, 0.6566, 0.4631]], "relaxed_in": "r²SCAN+rVV10", "starting_structure": "a measured one from the Crystallography Open Database"}, "ground_state": {"method": "r²SCAN+rVV10", "program": "dft", "energy_above_hull_meV_per_atom": 239, "magnetic_order": "none"}, "notes_on_the_results": {"notes": ["Electrons, whose edge lies at the zone-boundary point k = (0.5, 0, 0): 1.12 mₑ along a, 2.41 along b and 550 normal to the ab plane, with a harmonic mean of 2.29. Their density-of-states mass, with all bands and valleys, is 2.87 mₑ. At the edge's own wavevector, the next band lies 0.90 eV higher. Among the states within 0.1 eV of the edge, that vertical distance falls to about 0.71 eV."], "on_the_method": {"known_error": "We have no test on crystals of molecules or on bands as narrow as its holes', whose masses depend strongly on the functional, and whose real carriers often hop as small polarons."}}, "run_times": {"this_property": ["r²SCAN+rVV10 single point with band energies, 5 runs (60 atoms, 18 k-points): from 19 s (bands at 33 k-points) to 3.4 min (bands at 320 k-points) on 16 vCPUs (Intel Xeon), summing to 11 min.", "BoltzTraP2, band interpolation and Boltzmann transport (60 atoms, 6 bands, 477 irreducible k-points): 5 s on 4 vCPUs (AMD EPYC).", "Together these used 2.9 vCPU-hours."]}}